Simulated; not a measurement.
{"formula": "Cu3NbTe3S", "space_group": "R3m", "property": "second-order optical susceptibility", "method": {"name": "r²SCAN perturbation theory to third order, for the electrons at low frequency with the ions held, on the structure from r²SCAN+rVV10", "program": "The DFT code, with our own scripts for the figures over directions", "known_error": "In our tests on CdTe, ZnGeP₂, GaAs and ZnO, whose gaps in r²SCAN are under 1.5 eV, the largest entries were 1.2, 1.2, 1.35 and 3.2 times those measured with infrared light (ZnO's by Zu et al., arXiv:2304.14532), and a smaller entry was far rougher."}, "notes": ["The response has local fields but no excitons, and keeps r²SCAN's own gap, which is about 1.0 eV on its k-mesh, though a mesh can miss the band edges.", "d is half of χ⁽²⁾, in Voigt's notation with x along a and z along c. Symmetry, and Kleinman's at low frequency, gives the entries that aren't listed, and all change sign in the inverted crystal.", "A powder's d is Kurtz and Perry's root mean square over orientations, which ignores phase matching. The largest d is a size, without its sign.", "Copper's filled 3d levels lie too high in r²SCAN, which often makes the gap far too narrow, so the electrons' response may be several times too large.", "The values leave out spin–orbit coupling.", "The remaining notes are on the crystal's structure and ground state.", "r²SCAN+rVV10 puts Cu's and Ag's filled d levels too high, so such a compound's gap is typically 0.6 to 1.1 eV too narrow, and can close."], "values": {"powder_d_pm_per_V": 28.8, "largest_d_with_pump_and_harmonic_polarised_alike_pm_per_V": 42.0, "light_polarised_for_that_d": "at θ = 81° from z and φ = −30° from x", "d_pm_per_V": {"d22": 40.4, "d33": -11.9, "d31": 6.92}, "refractive_indices_for_light_polarised": {"across c": 3.005, "along c": 2.84}, "miller_ratio_pm_per_V": 0.063}, "structure": {"cell": {"a": 8.12, "c": 10.241}, "sites": [["Cu", "9b", 0.1605, 0.8395, 0], ["Nb", "3a", 0, 0, 0.1706], ["Te", "9b", 0.1777, 0.8223, 0.2547], ["S", "3a", 0, 0, 0.9445]], "relaxed_in": "r²SCAN+rVV10", "starting_structure": "a calculated one, made by putting other elements into a structure from the Materials Project or the Crystallography Open Database and relaxing it with the learned potential PET-OMat"}, "ground_state": {"method": "r²SCAN+rVV10", "program": "dft", "energy_above_hull_meV_per_atom": 22, "magnetic_order": "none"}, "notes_on_the_results": {"notes": ["Miller's ratio is the powder's d over the cube of the mean linear susceptibility. The run bounds its own numerical error at 0.06 pm/V in an entry of d."]}, "run_times": {"this_property": ["r²SCAN DFPT Raman tensors and χ⁽²⁾ with their ground state (8 atoms, 4×4×4 k-mesh, 7×7×7 k-mesh for the density and further k-points of its own for the field's response): 2.0 min on 16 vCPUs (AMD EPYC)."]}}